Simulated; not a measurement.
{"step": "[CH3][N]1[SiH]2[N]([CH3])[C]12[CH3]* → [CH3][N]1[Si]2[N]([CH3])[C]12[CH3]* + H*", "face": "NiSi(010)", "about": "Part of a network of reactions for the thermal atomic layer deposition of NiSi on itself. The slab was cut from the crystal at rev-vdW-DF2's lattice (a = 5.156, b = 3.364, c = 5.600 Å), and is 6.7 Å thick, with its lowest 40% of atoms held and Ni and Si outermost. In rev-vdW-DF2 its surface energy is 16% above that of the lowest face that was tried, (111), at chemical potentials midway between those of the film's equilibria with its two neighbouring solids. In rev-vdW-DF2's tests of this slab with Cl, CO and an adatom, a finer k-mesh than the energies' moved an energy of adsorption by up to 0.01 eV (0.9%), a wider cell (where the site was the same) by 0.05 eV (3.9%), and more held layers by 0.03 eV (2.3%), where the percentages are of those energies' mean size. Large adsorbates in the wide cell also shift the top atoms sideways, by up to 0.5 Å, which those tests don't cover. ", "method": "Plane-wave PAW DFT in our DFT code. rev-vdW-DF2 made the structures and vibrations, from starts that learned potentials proposed, and r²SCAN+rVV10, optB88-vdW and RPBE are single points on those structures. optB88-vdW is close kin to rev-vdW-DF2, so their agreement shows little, and RPBE has no dispersion, so it binds large fragments too weakly. A star marks what is adsorbed. Each fragment is alone in its cell on a clean face, where a film that grows is crowded and rough. Energies are electronic, with no zero-point energy unless they say so. The slab is Ni40Si40, with its lowest 32 atoms held, in a cell of 1.16 nm² by 25 Å, with a dipole correction. Its k-mesh is 2×2 shifted for structures and 3×3 shifted for energies, which are extrapolated from a Gaussian smearing of 0.2 eV. Each energy had a search for lower electronic states. rev-vdW-DF2's also tested for a magnet, and the other methods have spin only where it found one. Wavenumbers are with the slab held still, so by the reduced mass the stretch of a bond to one of its atoms is too low, by up to about half where that atom is much the lighter. Reactants and products are each at their lowest found, and apart, from runs that aren't among those timed here. For a metal complex that any cycle doses, a whole silane, H2, O2, O3 and N2O, that is only among the forms in which it lands from the gas. Free molecules and solids were relaxed in rev-vdW-DF2 too, in cells and meshes of their own, and each method has one cutoff for them and the slab. Atoms count as bonded within 1.22 times the sum of their covalent radii plus 0.1 Å, and hollows of different stacking aren't told apart.", "search": "The learned potential PET-MAD began 18 scans and 40 guesses with the bonds half made, and refined the lowest, which it also tried at 24 other places. Another learned potential climbed from 32 copies of the lowest tops. DFT tried 4 of the lowest paths, and a lower one may exist. Moves between sites and conformers are taken to be faster than the step. One calculator jumped between all these structures, which is the likely cause of any warning on its trajectory's energy.", "known_errors": ["Against 15 barriers of small molecules on Ru, Rh, Ir and NiAl, derived from measurements (three are those of functionals that match molecular beams, one of them RPBE), the mean absolute error was 0.41 eV (46% of the mean size) in rev-vdW-DF2, 0.50 (55%) in r²SCAN+rVV10, 0.35 (39%) in optB88-vdW and 0.16 (18%) in RPBE. On average rev-vdW-DF2 put the 7 from the gas 0.56 eV (77%) too low, the 5 splittings on the surface 0.29 eV (31%) too low and the 3 recombinations 0.28 eV (22%) too high. In rev-vdW-DF2, 29 differences between them of over 0.2 eV (0.87 on average) were 58% off, and 86% had the right sign. So rev-vdW-DF2 missed our pass mark (0.2 eV and 25%, with differences under 50% off and 85% right in sign). RPBE met it. Trends between faces are barely tested. No measured case had a halogen, a precursor or a large ligand, or was on Mo or a silicide.", "A random 162 steps were searched again on PET-MAD alone, about three times as hard and from another seed. In rev-vdW-DF2 its top was over 0.1 eV lower (about 14% of a typical barrier) in 24, and that much higher in 11. Only 10 of the lower ones were converged saddles that lead to the products, and those were at most 0.5 eV lower.", "As a test of the program alone, VASP made r²SCAN+rVV10 single points on the same structures for 1099 steps of smaller fragments without spin. Its barriers differed from our DFT code's by a mean 0.004 eV (0.6% of their mean size), and by at most 0.03."], "outcome": "The top is a saddle that was converged on DFT's forces, with a negative curvature along its mode. DFT relaxations from its two sides gave the structures before and after it. Those could stop at 0.05 eV/Å, so either may be a shelf and no true minimum.", "top_above_the_reactants_eV": {"rev-vdW-DF2": 0.6, "r²SCAN+rVV10": 0.67, "optB88-vdW": 0.62, "RPBE": -0.15, "range": "0.82 eV, 161% of their mean size (0.07 eV without RPBE)"}, "top_above_the_free_molecule_eV": {"rev-vdW-DF2": -2.66, "r²SCAN+rVV10": -3.11, "optB88-vdW": -2.59, "RPBE": -1.68, "range": "1.43 eV, 57% of their mean size (0.52 eV without RPBE)", "signs": "agree"}, "reaction_energy_eV": {"rev-vdW-DF2": 0.0, "r²SCAN+rVV10": 0.04, "optB88-vdW": -0.01, "RPBE": -0.72, "range": "0.76 eV, 395% of their mean size (0.05 eV without RPBE)", "signs": "differ, but only by RPBE's"}, "rates": {"about": "By transition-state theory, at kT/h over the highest in free energy of the top and the two sides, with no tunnelling, diffusion or count of equivalent paths. Where two fragments meet, a constant is per site, and is to be multiplied by both coverages. The adsorbate's atoms vibrate harmonically on a rigid slab, with imaginary modes and those under 50 cm⁻¹ raised to that, which understates the entropy of what is loosely bound.", "°C": [200, 300, 400], "forward": {"rev-vdW-DF2_zero_point_change_to_the_top_eV": -0.07, "rev-vdW-DF2_prefactor_over_the_top_at_300_°C_per_s": "8.3e+15", "log10_rate_constant_per_s": {"rev-vdW-DF2": [10.1, 11.3, 12.1], "r²SCAN+rVV10": [9.5, 10.7, 11.6], "optB88-vdW": [9.9, 11.1, 11.9], "RPBE": [13.0, 13.1, 13.1], "range": [3.5, 2.4, 1.5], "range_without_RPBE": [0.6, 0.6, 0.5]}}, "backward": {"rev-vdW-DF2_zero_point_change_to_the_top_eV": -0.06, "rev-vdW-DF2_prefactor_over_the_top_at_300_°C_per_s": "6.3e+12", "log10_rate_constant_per_s": {"rev-vdW-DF2": [7.0, 8.1, 8.8], "r²SCAN+rVV10": [6.7, 7.8, 8.6], "optB88-vdW": [6.7, 7.8, 8.6], "RPBE": [2.2, 3.5, 4.5], "range": [4.8, 4.6, 4.3], "range_without_RPBE": [0.3, 0.3, 0.2]}}, "from_the_gas": {"about": "Of an ideal gas that is trapped at every collision, and then either leaves or takes this step, on 15 sites a nm².", "collisions_per_site_and_s_at_10_Pa": [7600.0, 6900.0, 6300.0], "log10_chance_per_collision": {"rev-vdW-DF2": [0.0, 0.0, 0.0], "r²SCAN+rVV10": [0.0, 0.0, 0.0], "optB88-vdW": [0.0, 0.0, 0.0], "RPBE": [0.0, 0.0, 0.0], "range": [0.0, 0.0, 0.0], "range_without_RPBE": [0.0, 0.0, 0.0]}}}, "in_rev-vdW-DF2": {"apart": {"[CH3][N]1[SiH]2[N]([CH3])[C]12[CH3]*": "Si to 1 Ni; N to 1 Si; C to 1 Si", "[CH3][N]1[Si]2[N]([CH3])[C]12[CH3]*": "Si to 1 Ni and 1 Si", "H*": "H to 1 Si"}, "along_the_path": {"before": {"eV_against_the_top_on_the_structures_mesh": -0.1, "parting_Si6–H7_Å": 1.7, "bonded": "Si to 1 Ni and 2 Si; H to 1 Ni"}, "top": {"eV_against_the_top_on_the_structures_mesh": 0.0, "parting_Si6–H7_Å": 2.02, "bonded": "Si to 1 Ni and 2 Si; H to 1 Ni"}, "after": {"eV_against_the_top_on_the_structures_mesh": -0.02, "parting_Si6–H7_Å": 2.31, "bonded": "Si to 1 Ni and 2 Si; H to 2 Ni"}}, "at_the_top": {"bonds_to_the_slab_Å": {"Si6–Si(s)": [2.33, 2.35], "Si6–Ni(s)": [2.53], "H7–Ni(s)": [1.58]}, "own_bonds_Å": {"C1–N5": 1.44, "N5–Si6": 1.84, "Si6–N8": 1.95, "N8–C9": 1.44, "N5–C13": 1.35, "Si6–C13": 2.36, "N8–C13": 1.32, "C13–C14": 1.49}, "bader_charge_e": 0.16, "bader_charges_e": {"C1": 0.37, "N5": -1.41, "Si6": 1.22, "N8": -1.36, "C9": 0.37, "C13": 1.0, "C14": 0.03}, "work_function_eV": {"clean": 5.01, "with_it": 3.31}, "d_band_centre_of_the_bonded_atoms_when_clean_eV": -1.77, "largest_move_of_a_slab_atom_Å": 0.14, "wavenumbers_cm-1": "320i 32 45 53 66 82 98 100 126 153 161 174 239 281 325 343 509 557 570 597 671 790 912 1010 1055 1088 1105 1121 1142 1259 1352 1380 1398 1418 1419 1429 1436 1437 1443 1478 1497 1578 2901 2911 2953 2956 2963 2983 3004 3010 3053", "structure_Å": "C1 0.00 0.00 3.68; H2 -0.61 -0.57 4.40; H3 -0.64 0.28 2.84; H4 0.34 0.93 4.17; N5 1.10 -0.78 3.18; Si6 1.78 -1.33 1.56; H7 0.37 -0.05 0.88; N8 2.87 -1.99 3.03; C9 4.10 -2.70 3.26; H10 4.97 -2.08 3.00; H11 4.13 -3.59 2.61; H12 4.19 -3.03 4.31; C13 2.08 -1.37 3.90; C14 2.22 -1.27 5.38; H15 2.55 -0.26 5.65; H16 1.25 -1.44 5.86; H17 2.95 -1.99 5.76; Si(s) 3.32 -0.36 0.07; Si(s) 1.24 -3.05 0.08; Ni(s) -0.22 -1.23 0.00"}}, "notes": ["In RPBE the top lies below the reactants or the products, so the barrier is only the rise to the higher of those."], "doubts": ["Some of these results are doubtful; see the notes after them."], "notes_on_the_results": {"doubts": ["[CH3][N]1[SiH]2[N]([CH3])[C]12[CH3]* has a pose 0.10 eV lower in rev-vdW-DF2 that counts as broken, though its Si–C distance is only 2.55 Å, so its energy depends on where a bond is taken to end.", "On PET-MAD the molecule broke as it landed in 22 of 112 tries, so it probably also has a faster way to split than this one."]}, "run_times": ["a search for a fragment's poses with the learned potential PET-MAD (97 atoms): 1,475 s on 16 vCPUs (Intel Xeon).", "a search for a step's saddles with the learned potential PET-MAD (97 atoms): 1,264 s on 16 vCPUs (Intel Xeon).", "rev-vdW-DF2 search for a saddle and its ends in our DFT code, with the learned potential PET-MAD choosing the steps, 2 runs (97 atoms): 435 to 1,180 s each on 16 vCPUs (AMD EPYC, Intel Xeon).", "rev-vdW-DF2 relaxation of a slab in our DFT code (80 atoms): 40 s on 16 vCPUs (Intel Xeon).", "rev-vdW-DF2 single point on a slab in our DFT code, with a search for lower electronic states, 3 runs (80 to 97 atoms): 38 to 875 s each on 16 vCPUs (Intel Xeon).", "r²SCAN+rVV10 single point on a slab in our DFT code, with a search for lower electronic states, 2 runs (80 to 97 atoms): 334 to 477 s each on 16 vCPUs (Intel Xeon).", "optB88-vdW single point on a slab in our DFT code, with a search for lower electronic states, 2 runs (80 to 97 atoms): 35 to 122 s each on 16 vCPUs (AMD EPYC, Intel Xeon).", "RPBE single point on a slab in our DFT code, with a search for lower electronic states, 2 runs (80 to 97 atoms): 28 to 234 s each on 16 vCPUs (AMD EPYC, Intel Xeon).", "searches for saddles and their ends with a learned potential, and not DFT (97 atoms): 26 s on one shared H100.", "rev-vdW-DF2 force constants of an adsorbate by finite differences in our DFT code, 3 runs (97 atoms): 569 to 847 s each on 16 vCPUs (AMD EPYC, Intel Xeon)."]}